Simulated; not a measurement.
{"formula": "TaNiP2", "space_group": "Pnma", "property": "Seebeck coefficient against doping and temperature", "of": {"carriers": "electrons"}, "method": {"name": "Boltzmann equation at a constant relaxation time, on r²SCAN's bands with spin–orbit coupling", "program": "The DFT code and BoltzTraP2 26.3.1", "known_error": "In our tests on six undoped semimetals at 300 K, it had the wrong sign in four, and missed the measured coefficients by 9 to 177 μV/K. In later tests with the DFT code on ScAs and WSi₂, whose bands overlap by over 1 eV, it had the right signs, and missed their small coefficients by up to 7 μV/K. Our only test on a doped crystal whose bands overlap by over 0.1 eV in r²SCAN was Cu₃SbSe₄, which is really a semiconductor, and there it missed measured coefficients by up to 340 μV/K. Our checks add no k-points between the lines that a note describes, so a value can occasionally be off by several times what they show, above all where many bands cross near an edge, as in a supercell."}, "notes": ["Each mass is that of one parabolic band with as many electrons and the same conductivity or Seebeck coefficient. Those are of the electrons alone, and count the undoped crystal's own among them.", "The values without an axis are for grains of all orientations side by side.", "While one sign of carrier conducts, the coefficient depends on how the relaxation time changes with energy, and not on its length. The second set of values has scattering in proportion to the density of states, which in doped crystals missed measurements by more, nearly always falling short, and sometimes had the wrong sign. Among undoped semimetals it had the measured sign in CoSi, NbP, NbAs, TaAs and ScAs, but on r²SCAN's bands not in Fe₂VAl.", "Doping only moves the Fermi level in the static crystal's bands, which is crude at 10²¹ per cm³. Phonon drag and polarons are left out, and whether the crystal can be so doped or so heated isn't calculated."], "caution": "Some of these results are doubtful; see the notes after them.", "values": {"net_doping_per_cm3": [1e+18, 1e+19, 1e+20, 1e+21], "seebeck_coefficient_microvolt_per_K": {"300 K": [9, 9, 10, 9], "600 K": [8, 8, 8, 4], "900 K": [5, 5, 4, 1]}, "seebeck_coefficient_with_scattering_by_density_of_states_microvolt_per_K": {"300 K": [-3, -3, -3, 3], "600 K": [3, 3, 3, 9], "900 K": [8, 8, 8, 10]}, "seebeck_coefficient_by_axis_microvolt_per_K": {"a": {"300 K": [-2, -2, -1, 1], "600 K": [-10, -10, -10, -9], "900 K": [-16, -16, -16, -16]}, "b": {"300 K": [21, 21, 21, 19], "600 K": [28, 28, 27, 20], "900 K": [27, 27, 27, 20]}, "c": {"300 K": [12, 12, 12, 10], "600 K": [10, 10, 10, 7], "900 K": [5, 5, 5, 3]}}, "conductivity_over_relaxation_time_1e18_per_ohm_m_s": {"300 K": [160, 160, 160, 140], "600 K": [160, 160, 160, 150], "900 K": [160, 160, 160, 160]}, "conductivity_over_relaxation_time_by_axis_1e18_per_ohm_m_s": {"a": {"300 K": [200, 200, 200, 200], "600 K": [200, 200, 200, 200], "900 K": [190, 190, 190, 200]}, "b": {"300 K": [170, 170, 160, 140], "600 K": [170, 170, 170, 150], "900 K": [170, 170, 170, 160]}, "c": {"300 K": [110, 110, 100, 95], "600 K": [100, 100, 100, 100], "900 K": [100, 100, 100, 100]}}, "undoped_seebeck_coefficient_microvolt_per_K": {"300 K": 9, "600 K": 8, "900 K": 5}, "undoped_seebeck_coefficient_with_scattering_by_density_of_states_microvolt_per_K": {"300 K": -3, "600 K": 3, "900 K": 8}, "undoped_seebeck_coefficient_by_axis_microvolt_per_K": {"a": {"300 K": -2, "600 K": -10, "900 K": -16}, "b": {"300 K": 21, "600 K": 28, "900 K": 27}, "c": {"300 K": 12, "600 K": 10, "900 K": 5}}, "undoped_conductivity_over_relaxation_time_1e18_per_ohm_m_s": {"300 K": 160, "600 K": 160, "900 K": 160}, "undoped_conductivity_over_relaxation_time_by_axis_1e18_per_ohm_m_s": {"a": {"300 K": 200, "600 K": 200, "900 K": 190}, "b": {"300 K": 170, "600 K": 170, "900 K": 170}, "c": {"300 K": 110, "600 K": 100, "900 K": 100}}, "undoped_carriers_of_each_sign_per_cm3": {"300 K": 1.4e+21, "600 K": 1.5e+21, "900 K": 1.7e+21}, "fermi_level_above_the_conduction_band_bottom_eV": {"300 K": [0.34, 0.34, 0.35, 0.4], "600 K": [0.34, 0.34, 0.35, 0.39], "900 K": [0.34, 0.34, 0.35, 0.39]}, "conductivity_mass_in_electron_masses": {"300 K": [0.42, 0.43, 0.43, 0.53], "600 K": [0.48, 0.48, 0.49, 0.57], "900 K": [0.55, 0.56, 0.56, 0.63]}, "seebeck_mass_in_electron_masses": {"300 K": [0.6, 0.6, 0.58, 0.66], "600 K": [0.99, 0.99, 0.99, 1.1], "900 K": [1.2, 1.2, 1.2, 1.2]}, "overlap_of_these_bands_eV": 0.66}, "structure": {"cell": {"a": 5.401, "b": 3.327, "c": 12.148}, "sites": [["Ta", "4c", 0.0136, 0.25, 0.1702], ["Ni", "4c", 0.0207, 0.25, 0.414], ["P", "4c", 0.1397, 0.25, 0.6904], ["P", "4c", 0.1934, 0.25, 0.9642]], "relaxed_in": "r²SCAN", "starting_structure": "a calculated one from the Materials Project"}, "ground_state": {"method": "r²SCAN", "program": "dft", "energy_above_hull_meV_per_atom": 8, "magnetic_order": "none"}, "notes_on_the_results": {"notes": ["The undoped crystal's own electrons and holes change the coefficient by 10 μV/K or more up to 10²¹ per cm³ at 300 K, up to 10²¹ at 600 K and up to 10²¹ at 900 K, and the second set's often at heavier doping and lower temperature too. Those values, of which some even have their sign reversed, hang on the overlap, and on giving electrons and holes the same relaxation time. r²SCAN can close a real gap.", "The bands have an overlap of 0.66 eV, against an overlap of 0.69 eV without spin–orbit coupling. A narrow gap or an overlap can change much with the method, and these results with it.", "The sums count the calculated bands' states within 1.2 eV of the band edges, with BoltzTraP2's limit on the Fermi function's argument (fd._FD_XMAX) set to 60. For the second set, our script finds the mean squared velocity at each energy in bins of 0.005 meV, on up to eight randomly shifted k-meshes.", "BoltzTraP2 interpolated the bands from 2,483 k-points that symmetry leaves distinct, and misses further points near the edges by about 6 meV. The crystal's lattice planes lie up to 12.1 Å apart, so each k-point near a band edge was put on a line of 16 across the zone, at right angles to those planes. As a check, the sums were repeated with lines of half as many, and with a Fourier series that is smoother from one line to the next, and on a coarser mesh of the interpolated bands, each time with other random shifts. That changes the given tables of Seebeck coefficients and conductivities by 2% or less, with a coefficient's size taken as at least 86 μV/K and at most 500.", "If the real crystal has a gap, even HSE06 may leave it too narrow or closed, since the structure was relaxed without one, which can move the bonds that set it.", "The undoped values hang on the overlap, and the coefficient above all on the assumption that electrons and holes have the same relaxation time. At 300 K the two sets disagree even in its sign, so the bands alone don't settle it.", "No doping that was calculated gives the coefficient the carriers' own sign, so they have no power factor."]}, "run_times": {"this_property": ["r²SCAN+SOC single point with band energies, 14 runs (16 atoms, 264 k-points): from 50 s (bands at 42 k-points) to 4.5 min (bands at 219 k-points) on 16 vCPUs, summing to 27 min.", "BoltzTraP2, band interpolation and Boltzmann transport, 4 runs (16 atoms, 16 bands): from 74 s (1,623 irreducible k-points) to 2.5 min (2,483 irreducible k-points) on 4 vCPUs, summing to 6.8 min.", "Together these used 7.7 vCPU-hours."]}}